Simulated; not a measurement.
{"formula": "Zn5Ga12Al2", "space_group": "C2/m", "property": "band gap", "method": {"name": "HSE06, without phonons or spin–orbit coupling", "program": "dft", "known_error": "In our tests HSE06 closed several narrow gaps, of up to 0.3 eV, and an optical one of 0.75 eV. A zero can also be false where the real crystal has a lower symmetry."}, "values": {"band_gap_eV": 0.0}, "structure": {"cell": {"a": 15.731, "b": 6.079, "c": 8.456, "beta": 120.52}, "sites": [["Zn", "2a", 0, 0, 0], ["Zn", "4i", 0.3392, 0, 0.946], ["Zn", "4i", 0.3517, 0, 0.4809], ["Ga", "4i", 0.0535, 0, 0.7783], ["Ga", "4i", 0.4762, 0, 0.8233], ["Ga", "8j", 0.1785, 0.2115, 0.3112], ["Ga", "8j", 0.1902, 0.2726, 0.8141], ["Al", "4h", 0, 0.2625, 0.5]], "relaxed_in": "r²SCAN", "starting_structure": "a calculated one from the Alexandria database"}, "ground_state": {"method": "r²SCAN", "program": "dft", "energy_above_hull_meV_per_atom": 108, "band_gap_eV": 0.0, "magnetic_order": "none"}, "run_times": {"this_property": ["HSE06 single point with band energies (19 atoms, 50 k-points, bands at 14 k-points): 73 s on 16 vCPUs (Intel Xeon)."]}}